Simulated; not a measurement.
{"material": "amorphous Hf₀.₆Y₀.₄O₁.₈ on InP", "family": "amorphous insulators on silicon, germanium and other cubic channels", "design": {"channel": "InP", "host": "Hf", "guest": "Y", "share": 0.4, "nitrogen": 0}, "what": "one periodic stack of amorphous Hf₀.₆Y₀.₄O₁.₈ and InP(001), with two interfaces", "formula": "Hf30In48Y20O102P40", "method": "A stack is periodic, with two abrupt interfaces on InP(001), and has no native oxide, interlayer, hydrogen or fixed charge. Both of the channel's faces end in In. The insulator has just enough extra anions to take the electrons of the faces' cut bonds. The insulator was melted and quenched between the faces by the learned potential PET-MAD, with every mass set to 25 u, under restraints that keep the channel whole, its back bonds free of anions, the anions apart and the film unpolarised. Then r²SCAN relaxed it for up to about eight steps at one k-point, with the channel's inner planes held, and lined up the two sides by the potentials at their atoms. The insulator's edges are medians over 6 cells of the glass alone, which PET-MAD quenched and r²SCAN relaxed. They are from PBE0 with 1/ε∞ of exact exchange, in one snapshot of PET-MAD's zero-point and 300 K vibrations. The channel's edges are HSE06's at r²SCAN's lattice, with the valence edge raised as spin–orbit coupling raises r²SCAN's. The code is our DFT code, but for the channel's lattice and spin–orbit shift and the glass's ε∞, which are VASP's.", "check_against_measurements": {"summary": "This method failed its check, against internal photoemission from one group on 12 channels and photoemission from seven groups on silicon. Between channels, a change in the insulator's conduction edge over the channel's valence edge was 0.68 eV off (root mean square), where 0.5 was allowed and predicting no change gives 0.70. A change of insulator was 0.69 eV off for electrons, against 0.64, and 0.87 for holes, against 0.92. Without silica, both were about twice as far off as predicting no change. Against internal photoemission, the conduction edges of insulators other than silica lay 0.5 eV too low on silicon, on average, and 0.5 eV too high on germanium. Barriers for holes were 0.7 eV too high on average, and Al₂O₃'s and HfO₂'s on silicon 0.9 to 2.3 eV too high. Nine of the alloy channels weren't compared, SiGe among them. The channel's gap, which the barrier for electrons subtracts, is unchecked, as are the density, the permittivity and the bonds.", "properties": {}}, "caveats": ["The potential feels no long-range field, and it sets where the ions near the interface end up, and so the interface's dipole. Melting eight pairs again in r²SCAN moved their mean barriers by up to 0.7 eV, and the standard errors leave that out.", "A stack has a gap if r²SCAN gives it over 0.3 eV at its one k-point. The others are averaged in, and the mean is unsound if they are the majority.", "By our own rule, a cell is partly crystallised if its cations' strongest Bragg peak is over half a perfect crystal's. Glassy ones have 0.15 to 0.4 of it, and some lie between.", "The hybrid's gaps of these glasses can miss those of real films by about 2 eV either way. Silica's is 9.9 eV against a measured 8.9 (Afanas'ev and Stesmans, 2000)."], "this_stack": {"electron_barrier_ev": 2.581, "hole_barrier_ev": 2.328, "r2scan_gap_at_one_k_point_ev": 1.841}, "mean_of_all_stacks": {"electron_barrier_ev": 2.725, "hole_barrier_ev": 2.173, "percent_with_a_gap": 100.0}, "partly_crystallised": false, "strongest_bragg_peak_of_the_cations": 0.214, "mean_atom_of_the_channel_faces": {"bonds_to_insulator_anions": 2.5, "bonds_to_insulator_cations": 0.125, "bonds_along_the_face": 0.0, "share_with_under_four_bonds": 0.0}, "largest_force_left_ev_angstrom": 0.088, "quench_ps": 13.8, "structure_from_learned_potential": {"lattice_angstrom": [[11.81, 0.0, 0.0], [0.0, 11.81, 0.0], [0.0, 0.0, 31.53]], "sites_fractional": [["In", 0.9999, 0.0041, 0.4781], ["In", 0.2577, 0.2231, 0.4584], ["In", 0.0054, 0.4907, 0.4702], ["In", 0.2383, 0.7594, 0.4677], ["In", 0.543, 0.0368, 0.4663], ["In", 0.7656, 0.2498, 0.473], ["In", 0.5424, 0.5328, 0.4612], ["In", 0.7654, 0.7568, 0.4808], ["P", 0.13, 0.3675, 0.422], ["P", 0.3961, 0.1199, 0.4152], ["P", 0.1204, 0.8877, 0.4224], ["P", 0.3811, 0.6371, 0.4242], ["P", 0.6381, 0.3741, 0.4223], ["P", 0.8803, 0.1226, 0.4236], ["P", 0.639, 0.8749, 0.428], ["P", 0.8796, 0.6269, 0.4266], ["In", 0.9984, 0.2481, 0.3747], ["In", 0.2505, 0.9986, 0.3737], ["In", 0.0008, 0.7514, 0.377], ["In", 0.2556, 0.5048, 0.3764], ["In", 0.5103, 0.2616, 0.3726], ["In", 0.7549, 0.0012, 0.3757], ["In", 0.5059, 0.7585, 0.376], ["In", 0.7584, 0.5058, 0.3758], ["P", 0.125, 0.125, 0.3277], ["P", 0.375, 0.375, 0.3277], ["P", 0.125, 0.625, 0.3277], ["P", 0.375, 0.875, 0.3277], ["P", 0.625, 0.125, 0.3277], ["P", 0.875, 0.375, 0.3277], ["P", 0.625, 0.625, 0.3277], ["P", 0.875, 0.875, 0.3277], ["In", 0.0, 0.0, 0.2809], ["In", 0.25, 0.25, 0.2809], ["In", 0.0, 0.5, 0.2809], ["In", 0.25, 0.75, 0.2809], ["In", 0.5, 0.0, 0.2809], ["In", 0.75, 0.25, 0.2809], ["In", 0.5, 0.5, 0.2809], ["In", 0.75, 0.75, 0.2809], ["P", 0.125, 0.375, 0.2341], ["P", 0.375, 0.125, 0.2341], ["P", 0.125, 0.875, 0.2341], ["P", 0.375, 0.625, 0.2341], ["P", 0.625, 0.375, 0.2341], ["P", 0.875, 0.125, 0.2341], ["P", 0.625, 0.875, 0.2341], ["P", 0.875, 0.625, 0.2341], ["In", 0.0, 0.25, 0.1873], ["In", 0.25, 0.0, 0.1873], ["In", 0.0, 0.75, 0.1873], ["In", 0.25, 0.5, 0.1873], ["In", 0.5, 0.25, 0.1873], ["In", 0.75, 0.0, 0.1873], ["In", 0.5, 0.75, 0.1873], ["In", 0.75, 0.5, 0.1873], ["P", 0.125, 0.125, 0.1405], ["P", 0.375, 0.375, 0.1405], ["P", 0.125, 0.625, 0.1405], ["P", 0.375, 0.875, 0.1405], ["P", 0.625, 0.125, 0.1405], ["P", 0.875, 0.375, 0.1405], ["P", 0.625, 0.625, 0.1405], ["P", 0.875, 0.875, 0.1405], ["In", 0.0014, 0.9939, 0.0908], ["In", 0.2504, 0.2476, 0.0939], ["In", 0.9928, 0.5055, 0.0926], ["In", 0.2409, 0.7609, 0.0937], ["In", 0.4996, 0.0007, 0.0927], ["In", 0.756, 0.2446, 0.0938], ["In", 0.5038, 0.4968, 0.094], ["In", 0.7564, 0.7449, 0.0918], ["P", 0.1188, 0.374, 0.0501], ["P", 0.3636, 0.1165, 0.0463], ["P", 0.103, 0.8524, 0.0421], ["P", 0.3831, 0.6392, 0.0525], ["P", 0.6192, 0.3578, 0.0496], ["P", 0.8783, 0.127, 0.041], ["P", 0.6355, 0.8766, 0.0471], ["P", 0.8628, 0.6115, 0.0374], ["In", 0.9947, 0.2694, 0.996], ["In", 0.221, 0.9931, 0.001], ["In", 0.0006, 0.681, 0.9787], ["In", 0.2611, 0.5, 0.0156], ["In", 0.492, 0.2376, 0.001], ["In", 0.7328, 0.019, 0.9969], ["In", 0.4907, 0.7672, 0.0032], ["In", 0.729, 0.4681, 0.9961], ["O", 0.3093, 0.7026, 0.8116], ["O", 0.4016, 0.4145, 0.9933], ["O", 0.7286, 0.3244, 0.7717], ["O", 0.2885, 0.631, 0.5622], ["Hf", 0.3655, 0.781, 0.5706], ["Hf", 0.4496, 0.4285, 0.9323], ["Hf", 0.4068, 0.3697, 0.5529], ["Y", 0.2428, 0.216, 0.6342], ["O", 0.9229, 0.693, 0.702], ["O", 0.0562, 0.3211, 0.934], ["O", 0.7893, 0.9867, 0.7405], ["O", 0.7082, 0.7749, 0.8692], ["O", 0.1462, 0.1506, 0.9785], ["O", 0.7393, 0.5515, 0.8768], ["O", 0.1248, 0.1268, 0.7448], ["Hf", 0.6507, 0.4323, 0.7323], ["O", 0.2501, 0.9877, 0.8271], ["Hf", 0.4683, 0.969, 0.9384], ["O", 0.9202, 0.8557, 0.5022], ["O", 0.2726, 0.3771, 0.9256], ["O", 0.0476, 0.4304, 0.8663], ["Hf", 0.3748, 0.3094, 0.8256], ["O", 0.4478, 0.8595, 0.6907], ["O", 0.527, 0.9444, 0.5954], ["Y", 0.5941, 0.3675, 0.6317], ["O", 0.3812, 0.7092, 0.6341], ["O", 0.2612, 0.2297, 0.8612], ["O", 0.7382, 0.0066, 0.8272], ["Y", 0.1539, 0.8072, 0.8036], ["O", 0.6333, 0.6992, 0.6189], ["O", 0.4763, 0.5012, 0.6003], ["O", 0.3833, 0.1332, 0.5918], ["O", 0.2132, 0.575, 0.8736], ["O", 0.5731, 0.0612, 0.9743], ["Y", 0.8834, 0.4444, 0.5653], ["O", 0.3278, 0.0709, 0.9255], ["O", 0.556, 0.869, 0.7962], ["Hf", 0.2884, 0.0396, 0.5463], ["Y", 0.0744, 0.5968, 0.674], ["O", 0.8087, 0.3144, 0.8505], ["O", 0.8158, 0.0001, 0.933], ["O", 0.0996, 0.0851, 0.887], ["O", 0.944, 0.1394, 0.8054], ["O", 0.1545, 0.7726, 0.6664], ["Hf", 0.675, 0.8619, 0.602], ["Y", 0.6034, 0.9257, 0.7325], ["Hf", 0.5629, 0.1135, 0.5671], ["O", 0.4277, 0.6093, 0.9151], ["O", 0.1268, 0.9277, 0.9436], ["Hf", 0.1096, 0.4943, 0.8134], ["O", 0.7241, 0.0386, 0.5779], ["Y", 0.7878, 0.5871, 0.6548], ["O", 0.2775, 0.4525, 0.8056], ["Hf", 0.1376, 0.9802, 0.7189], ["O", 0.4848, 0.4023, 0.8637], ["O", 0.9407, 0.2962, 0.7254], ["O", 0.3849, 0.8736, 0.8865], ["Y", 0.1218, 0.9186, 0.6213], ["O", 0.2384, 0.8514, 0.7422], ["O", 0.6213, 0.5518, 0.7825], ["O", 0.5684, 0.7992, 0.9414], ["Hf", 0.1359, 0.4886, 0.9176], ["Hf", 0.7189, 0.9412, 0.8814], ["Hf", 0.9747, 0.9461, 0.9159], ["O", 0.4459, 0.0534, 0.5212], ["Hf", 0.9177, 0.7975, 0.5639], ["O", 0.3716, 0.8889, 0.9815], ["O", 0.3017, 0.3766, 0.6034], ["O", 0.0899, 0.776, 0.5739], ["O", 0.7446, 0.7986, 0.5478], ["Hf", 0.1115, 0.6115, 0.5528], ["O", 0.645, 0.1454, 0.504], ["O", 0.1795, 0.7999, 0.874], ["Y", 0.6967, 0.1538, 0.6833], ["Hf", 0.3071, 0.5465, 0.6221], ["O", 0.7984, 0.5204, 0.7239], ["O", 0.9433, 0.1238, 0.5252], ["O", 0.4192, 0.6532, 0.7291], ["O", 0.7145, 0.4938, 0.5918], ["O", 0.2978, 0.9254, 0.5962], ["Y", 0.8629, 0.8686, 0.6878], ["O", 0.5196, 0.6642, 0.8445], ["O", 0.929, 0.4778, 0.6415], ["O", 0.2903, 0.2447, 0.7741], ["O", 0.4808, 0.4941, 0.5209], ["O", 0.0764, 0.3256, 0.7947], ["O", 0.036, 0.6589, 0.8142], ["O", 0.2943, 0.8636, 0.5189], ["Y", 0.6598, 0.4115, 0.8342], ["Y", 0.547, 0.6937, 0.6806], ["Y", 0.8939, 0.6888, 0.8675], ["O", 0.6871, 0.9253, 0.6643], ["Y", 0.4305, 0.0149, 0.6504], ["O", 0.9701, 0.5704, 0.9213], ["O", 0.0993, 0.3002, 0.6628], ["O", 0.4693, 0.1666, 0.806], ["Hf", 0.3047, 0.7496, 0.696], ["O", 0.1551, 0.115, 0.5823], ["O", 0.8479, 0.3607, 0.9684], ["Y", 0.8847, 0.4052, 0.9023], ["O", 0.5656, 0.003, 0.885], ["O", 0.259, 0.5726, 0.6822], ["Y", 0.4514, 0.9937, 0.8289], ["O", 0.1543, 0.5852, 0.9713], ["O", 0.5469, 0.2884, 0.5659], ["O", 0.4876, 0.3805, 0.7725], ["O", 0.0715, 0.5308, 0.7437], ["O", 0.8413, 0.7807, 0.6247], ["Hf", 0.5925, 0.5964, 0.5612], ["O", 0.9235, 0.9036, 0.8573], ["O", 0.5834, 0.1597, 0.6314], ["O", 0.8701, 0.3712, 0.5003], ["O", 0.2893, 0.2884, 0.5187], ["O", 0.5191, 0.0846, 0.7155], ["O", 0.0148, 0.9605, 0.678], ["Hf", 0.8833, 0.9898, 0.7947], ["O", 0.5122, 0.741, 0.5497], ["Hf", 0.9121, 0.6039, 0.7597], ["O", 0.934, 0.6252, 0.5558], ["O", 0.8624, 0.1414, 0.6491], ["O", 0.6605, 0.7493, 0.7338], ["O", 0.665, 0.6108, 0.5011], ["Hf", 0.896, 0.3061, 0.7894], ["O", 0.7533, 0.3326, 0.6664], ["Y", 0.1415, 0.1496, 0.8148], ["O", 0.9404, 0.2732, 0.5894], ["O", 0.1302, 0.6316, 0.4894], ["O", 0.5264, 0.2862, 0.9403], ["Hf", 0.9267, 0.3056, 0.6611], ["Hf", 0.5975, 0.6545, 0.9041], ["Hf", 0.6496, 0.7201, 0.7997], ["O", 0.935, 0.79, 0.9309], ["O", 0.9101, 0.475, 0.8014], ["O", 0.9558, 0.9559, 0.5901], ["Hf", 0.8784, 0.1015, 0.5855], ["O", 0.1713, 0.0974, 0.4973], ["O", 0.1393, 0.5471, 0.6117], ["Y", 0.4203, 0.5642, 0.7873], ["Y", 0.1514, 0.3094, 0.7299], ["Hf", 0.4424, 0.2296, 0.7385], ["O", 0.6125, 0.5214, 0.6775], ["O", 0.8195, 0.7131, 0.7987], ["Hf", 0.2281, 0.956, 0.8912], ["O", 0.0642, 0.4432, 0.5344], ["O", 0.2411, 0.0274, 0.6694], ["O", 0.6091, 0.5272, 0.9491], ["O", 0.3286, 0.2546, 0.6932], ["Y", 0.0809, 0.2462, 0.5382], ["Hf", 0.3292, 0.7027, 0.8731], ["O", 0.5661, 0.3026, 0.7014], ["O", 0.0244, 0.9147, 0.7695], ["Hf", 0.1927, 0.2163, 0.9224]]}, "structure_after_r2scan": {"lattice_angstrom": [[11.81, 0.0, 0.0], [0.0, 11.81, 0.0], [0.0, 0.0, 31.53]], "sites_fractional": [["In", 0.9937, 0.0056, 0.475], ["In", 0.2513, 0.2208, 0.4586], ["In", 0.0072, 0.4925, 0.4706], ["In", 0.242, 0.759, 0.4681], ["In", 0.5376, 0.0407, 0.4674], ["In", 0.7783, 0.2331, 0.4785], ["In", 0.539, 0.5229, 0.4608], ["In", 0.7567, 0.7505, 0.4784], ["P", 0.1285, 0.368, 0.4219], ["P", 0.3927, 0.1209, 0.4154], ["P", 0.1212, 0.8849, 0.4225], ["P", 0.3808, 0.6337, 0.4242], ["P", 0.6422, 0.3649, 0.4248], ["P", 0.8783, 0.121, 0.4207], ["P", 0.632, 0.8759, 0.4282], ["P", 0.8778, 0.6248, 0.4266], ["In", 0.9985, 0.249, 0.3741], ["In", 0.2494, 0.997, 0.3739], ["In", 0.0002, 0.7503, 0.3773], ["In", 0.2551, 0.5039, 0.3763], ["In", 0.5109, 0.262, 0.3734], ["In", 0.7503, 0.9978, 0.3754], ["In", 0.5039, 0.7567, 0.376], ["In", 0.7548, 0.5011, 0.3768], ["P", 0.125, 0.125, 0.3277], ["P", 0.375, 0.375, 0.3277], ["P", 0.125, 0.625, 0.3277], ["P", 0.375, 0.875, 0.3277], ["P", 0.625, 0.125, 0.3277], ["P", 0.875, 0.375, 0.3277], ["P", 0.625, 0.625, 0.3277], ["P", 0.875, 0.875, 0.3277], ["In", 0.0, 0.0, 0.2809], ["In", 0.25, 0.25, 0.2809], ["In", 0.0, 0.5, 0.2809], ["In", 0.25, 0.75, 0.2809], ["In", 0.5, 0.0, 0.2809], ["In", 0.75, 0.25, 0.2809], ["In", 0.5, 0.5, 0.2809], ["In", 0.75, 0.75, 0.2809], ["P", 0.125, 0.375, 0.2341], ["P", 0.375, 0.125, 0.2341], ["P", 0.125, 0.875, 0.2341], ["P", 0.375, 0.625, 0.2341], ["P", 0.625, 0.375, 0.2341], ["P", 0.875, 0.125, 0.2341], ["P", 0.625, 0.875, 0.2341], ["P", 0.875, 0.625, 0.2341], ["In", 0.0, 0.25, 0.1873], ["In", 0.25, 0.0, 0.1873], ["In", 0.0, 0.75, 0.1873], ["In", 0.25, 0.5, 0.1873], ["In", 0.5, 0.25, 0.1873], ["In", 0.75, 0.0, 0.1873], ["In", 0.5, 0.75, 0.1873], ["In", 0.75, 0.5, 0.1873], ["P", 0.125, 0.125, 0.1405], ["P", 0.375, 0.375, 0.1405], ["P", 0.125, 0.625, 0.1405], ["P", 0.375, 0.875, 0.1405], ["P", 0.625, 0.125, 0.1405], ["P", 0.875, 0.375, 0.1405], ["P", 0.625, 0.625, 0.1405], ["P", 0.875, 0.875, 0.1405], ["In", 0.9989, 0.9954, 0.0905], ["In", 0.2487, 0.2491, 0.0935], ["In", 0.9901, 0.5079, 0.0923], ["In", 0.2374, 0.7634, 0.0938], ["In", 0.4963, 0.0041, 0.0923], ["In", 0.7538, 0.2467, 0.0935], ["In", 0.5012, 0.499, 0.094], ["In", 0.7536, 0.7477, 0.0914], ["P", 0.1151, 0.3755, 0.05], ["P", 0.3596, 0.1187, 0.0451], ["P", 0.0971, 0.8514, 0.042], ["P", 0.379, 0.6411, 0.0526], ["P", 0.6145, 0.359, 0.0496], ["P", 0.874, 0.1274, 0.0406], ["P", 0.6301, 0.8784, 0.0464], ["P", 0.8593, 0.6145, 0.0372], ["In", 0.9897, 0.2715, 0.9964], ["In", 0.2126, 0.9953, 0.0014], ["In", 0.9933, 0.6844, 0.9771], ["In", 0.2543, 0.5046, 0.0153], ["In", 0.4896, 0.241, 0.9999], ["In", 0.7259, 0.0217, 0.9964], ["In", 0.4799, 0.7732, 0.0035], ["In", 0.7242, 0.4713, 0.9968], ["O", 0.2954, 0.706, 0.8126], ["O", 0.3948, 0.4174, 0.9933], ["O", 0.7074, 0.3291, 0.7736], ["O", 0.2856, 0.6441, 0.5635], ["Hf", 0.3683, 0.7934, 0.5722], ["Hf", 0.4399, 0.4343, 0.9327], ["Hf", 0.3966, 0.3679, 0.5531], ["Y", 0.2311, 0.2185, 0.6324], ["O", 0.897, 0.6859, 0.6971], ["O", 0.0476, 0.3223, 0.9329], ["O", 0.7713, 0.9988, 0.734], ["O", 0.696, 0.7791, 0.8702], ["O", 0.1391, 0.1537, 0.9789], ["O", 0.7288, 0.5558, 0.8764], ["O", 0.1079, 0.1179, 0.7456], ["Hf", 0.6216, 0.438, 0.7361], ["O", 0.2371, 0.9904, 0.8281], ["Hf", 0.4628, 0.9757, 0.9384], ["O", 0.9111, 0.861, 0.4986], ["O", 0.2647, 0.3767, 0.927], ["O", 0.0379, 0.4381, 0.8652], ["Hf", 0.3562, 0.3143, 0.825], ["O", 0.429, 0.8637, 0.6941], ["O", 0.5073, 0.9406, 0.5957], ["Y", 0.5754, 0.3616, 0.6331], ["O", 0.3778, 0.7142, 0.6356], ["O", 0.2418, 0.236, 0.8604], ["O", 0.7148, 0.9938, 0.8196], ["Y", 0.1405, 0.8086, 0.8053], ["O", 0.6432, 0.6796, 0.62], ["O", 0.4682, 0.5008, 0.5996], ["O", 0.3726, 0.1329, 0.5936], ["O", 0.2171, 0.5765, 0.8773], ["O", 0.5656, 0.0688, 0.9748], ["Y", 0.8793, 0.4497, 0.5645], ["O", 0.3208, 0.0776, 0.9245], ["O", 0.5316, 0.867, 0.7972], ["Hf", 0.2781, 0.0464, 0.5463], ["Y", 0.0624, 0.599, 0.6725], ["O", 0.8003, 0.3174, 0.8505], ["O", 0.8058, 0.0031, 0.9324], ["O", 0.0861, 0.0841, 0.887], ["O", 0.9232, 0.1408, 0.8036], ["O", 0.1437, 0.7737, 0.666], ["Hf", 0.6573, 0.8459, 0.5971], ["Y", 0.587, 0.9251, 0.7345], ["Hf", 0.5524, 0.1092, 0.5691], ["O", 0.4207, 0.6161, 0.9193], ["O", 0.1161, 0.9319, 0.9445], ["Hf", 0.089, 0.4943, 0.8097], ["O", 0.7101, 0.0255, 0.5786], ["Y", 0.7687, 0.5569, 0.6575], ["O", 0.2574, 0.4542, 0.8037], ["Hf", 0.1181, 0.9724, 0.7178], ["O", 0.4669, 0.407, 0.8628], ["O", 0.9158, 0.2878, 0.7232], ["O", 0.3765, 0.8796, 0.8871], ["Y", 0.1085, 0.9198, 0.6207], ["O", 0.2186, 0.847, 0.7428], ["O", 0.6003, 0.5534, 0.7874], ["O", 0.5597, 0.8066, 0.9425], ["Hf", 0.1285, 0.4904, 0.9172], ["Hf", 0.7151, 0.945, 0.8778], ["Hf", 0.9642, 0.9522, 0.9152], ["O", 0.4369, 0.0594, 0.5216], ["Hf", 0.9101, 0.8057, 0.5597], ["O", 0.3632, 0.8946, 0.9805], ["O", 0.2951, 0.38, 0.6046], ["O", 0.0807, 0.781, 0.5725], ["O", 0.7386, 0.7912, 0.5435], ["Hf", 0.1076, 0.6187, 0.5525], ["O", 0.642, 0.1418, 0.5068], ["O", 0.1703, 0.8024, 0.8753], ["Y", 0.6901, 0.1617, 0.6874], ["Hf", 0.301, 0.5531, 0.6216], ["O", 0.7745, 0.5185, 0.7272], ["O", 0.9155, 0.132, 0.5209], ["O", 0.4115, 0.6545, 0.7291], ["O", 0.7046, 0.4796, 0.5897], ["O", 0.2826, 0.9301, 0.5952], ["Y", 0.8381, 0.8635, 0.6837], ["O", 0.5022, 0.6707, 0.848], ["O", 0.924, 0.4728, 0.6399], ["O", 0.274, 0.2409, 0.7742], ["O", 0.4715, 0.4901, 0.5204], ["O", 0.0574, 0.3248, 0.7923], ["O", 0.0223, 0.6605, 0.8154], ["O", 0.3004, 0.865, 0.5183], ["Y", 0.6482, 0.4142, 0.8376], ["Y", 0.5428, 0.7055, 0.6794], ["Y", 0.8818, 0.6863, 0.8676], ["O", 0.6506, 0.8829, 0.665], ["Y", 0.4177, 0.0168, 0.6525], ["O", 0.9611, 0.5712, 0.9217], ["O", 0.0857, 0.2947, 0.6626], ["O", 0.4554, 0.173, 0.8065], ["Hf", 0.2948, 0.7494, 0.6972], ["O", 0.1456, 0.1249, 0.5801], ["O", 0.8419, 0.3619, 0.9692], ["Y", 0.8792, 0.4039, 0.9032], ["O", 0.5609, 0.0064, 0.885], ["O", 0.2484, 0.5747, 0.6816], ["Y", 0.4403, 0.9981, 0.8303], ["O", 0.1455, 0.5859, 0.9709], ["O", 0.5334, 0.2839, 0.5674], ["O", 0.4642, 0.3852, 0.7702], ["O", 0.0521, 0.5405, 0.7422], ["O", 0.8292, 0.8165, 0.6175], ["Hf", 0.5886, 0.5868, 0.5616], ["O", 0.901, 0.9193, 0.8568], ["O", 0.5763, 0.1547, 0.6337], ["O", 0.8802, 0.3659, 0.501], ["O", 0.2813, 0.2795, 0.5201], ["O", 0.5073, 0.0848, 0.7166], ["O", 0.9952, 0.9538, 0.6767], ["Hf", 0.8647, 0.9933, 0.7899], ["O", 0.5231, 0.7456, 0.5583], ["Hf", 0.8917, 0.6079, 0.7582], ["O", 0.9289, 0.6302, 0.5538], ["O", 0.844, 0.139, 0.6469], ["O", 0.6459, 0.7488, 0.7384], ["O", 0.6567, 0.6049, 0.501], ["Hf", 0.8771, 0.3077, 0.7877], ["O", 0.7428, 0.341, 0.6627], ["Y", 0.1245, 0.1479, 0.8155], ["O", 0.9274, 0.2716, 0.5881], ["O", 0.1311, 0.6326, 0.4893], ["O", 0.5254, 0.296, 0.9394], ["Hf", 0.9149, 0.3006, 0.658], ["Hf", 0.5876, 0.6613, 0.9067], ["Hf", 0.633, 0.7227, 0.8024], ["O", 0.928, 0.7928, 0.9282], ["O", 0.8972, 0.4771, 0.7991], ["O", 0.9583, 0.9688, 0.5819], ["Hf", 0.8615, 0.0996, 0.5831], ["O", 0.1558, 0.098, 0.4962], ["O", 0.1334, 0.5516, 0.6108], ["Y", 0.4016, 0.569, 0.7879], ["Y", 0.1367, 0.2951, 0.7291], ["Hf", 0.4282, 0.228, 0.7392], ["O", 0.5885, 0.5185, 0.6798], ["O", 0.8045, 0.7129, 0.7996], ["Hf", 0.2185, 0.958, 0.8925], ["O", 0.0632, 0.447, 0.5352], ["O", 0.2237, 0.0253, 0.6697], ["O", 0.6045, 0.5332, 0.9502], ["O", 0.3171, 0.2466, 0.6928], ["Y", 0.0628, 0.2498, 0.5353], ["Hf", 0.3241, 0.7069, 0.8743], ["O", 0.5573, 0.2997, 0.7033], ["O", 0.0039, 0.9096, 0.7693], ["Hf", 0.1858, 0.2187, 0.923]]}, "definitions": "The barrier for holes is the channel's valence edge less the insulator's, and that for electrons is the insulator's conduction edge less the channel's. By our own rule, the glass's valence edge passes over one filled level for every 20 anions, which in oxides usually puts it 0.2 to 0.7 eV under the highest, and with nitrogen can put it further. Its conduction edge passes over up to as many empty levels that are spread over fewer than ten atoms.", "run_times": ["r²SCAN and HSE06 on the channel's crystal in our DFT code (8 atoms): 28 s on 16 vCPUs (AMD EPYC).", "melt, quench and vibrations of the glass with PET-MAD, 6 runs (98 atoms): 840 to 2,574 s each on 4 vCPUs (AMD EPYC, Intel Xeon).", "r²SCAN relaxation of the glass in our DFT code, 6 runs (98 atoms): 110 to 1,325 s each on 16 vCPUs (AMD EPYC, Intel Xeon).", "levels of the glass in our DFT code, once with HSE06 and twice with dielectric-dependent PBE0, 6 runs (98 atoms): 412 to 1,794 s each on 16 vCPUs (AMD EPYC, Intel Xeon).", "melt and quench of the insulator on the channel with PET-MAD, 10 runs (240 atoms): 470 to 1,555 s each on 16 vCPUs (AMD EPYC, Intel Xeon).", "r²SCAN relaxation of the stack in our DFT code, 10 runs (240 atoms): 395 to 1,378 s each on 16 vCPUs (AMD EPYC, Intel Xeon)."]}